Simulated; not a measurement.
{"formula": "La2Rh3Si5", "space_group": "Ibam", "property": "Raman spectrum", "method": {"name": "harmonic modes at Γ, from force constants by perturbation theory in r²SCAN", "program": "The DFT code, with our own scripts for the modes and their symmetries", "known_error": "In our tests on 8 metals, half of 23 measured Raman lines were met within 2.1%, but three were 13 to 15% off."}, "notes": ["Only a few kinds of bond are examined in naming a mode's motion, so it may also stretch others.", "The lines' areas aren't calculated.", "The k-points can move a metal's low modes far: in our tests a denser mesh raised one by half in one metal, and made a large imaginary one real in another."], "caution": "Some of these results are doubtful; see the notes after them.", "structure": {"cell": {"a": 10.027, "b": 11.903, "c": 5.866}, "sites": [["La", "8j", 0.2327, 0.3697, 0], ["Rh", "4a", 0, 0, 0.25], ["Rh", "8j", 0.1101, 0.6384, 0], ["Si", "4b", 0.5, 0, 0.25], ["Si", "8g", 0, 0.2261, 0.25], ["Si", "8j", 0.1492, 0.1075, 0]], "relaxed_in": "r²SCAN", "starting_structure": "a calculated one from the Materials Project"}, "values": {"lines_allowed_by_symmetry": 30, "strongest_line_cm-1": null, "strongest_line_percent_of_area": null, "strongest_line_efficiency_1e-9_per_cm_per_sr": null, "total_efficiency_1e-9_per_cm_per_sr": null, "lines": [{"frequency_cm-1": 93, "symmetry": "B2g", "kinetic_energy_and_motion": "Rh 83%"}, {"frequency_cm-1": 99, "symmetry": "B1g", "kinetic_energy_and_motion": "La 43%, Rh 34%, Si 22%"}, {"frequency_cm-1": 100, "symmetry": "Ag", "kinetic_energy_and_motion": "La 61%, Si 21%, Rh 17%"}, {"frequency_cm-1": 109, "symmetry": "B3g", "kinetic_energy_and_motion": "La 62%, Rh 33%"}, {"frequency_cm-1": 112, "symmetry": "B2g", "kinetic_energy_and_motion": "La 77%"}, {"frequency_cm-1": 116, "symmetry": "B1g", "kinetic_energy_and_motion": "La 78%"}, {"frequency_cm-1": 126, "symmetry": "B1g", "kinetic_energy_and_motion": "Rh 64%, La 25%"}, {"frequency_cm-1": 127, "symmetry": "B3g", "kinetic_energy_and_motion": "Rh 58%, La 29%"}, {"frequency_cm-1": 129, "symmetry": "Ag", "kinetic_energy_and_motion": "La 83%"}, {"frequency_cm-1": 136, "symmetry": "Ag", "kinetic_energy_and_motion": "Rh 53%, La 35%"}, {"frequency_cm-1": 141, "symmetry": "B2g", "kinetic_energy_and_motion": "Rh 83%, La 15%"}, {"frequency_cm-1": 142, "symmetry": "B1g", "kinetic_energy_and_motion": "Rh 52%, La 37%"}, {"frequency_cm-1": 146, "symmetry": "B3g", "kinetic_energy_and_motion": "Rh 93%"}, {"frequency_cm-1": 173, "symmetry": "Ag", "kinetic_energy_and_motion": "Rh 87%"}, {"frequency_cm-1": 193, "symmetry": "B1g", "kinetic_energy_and_motion": "Rh 90%"}, {"frequency_cm-1": 209, "symmetry": "B1g", "kinetic_energy_and_motion": "Si 81%; stretches Si–Si"}, {"frequency_cm-1": 217, "symmetry": "B3g", "kinetic_energy_and_motion": "Si 96%"}, {"frequency_cm-1": 252, "symmetry": "B2g", "kinetic_energy_and_motion": "Si 92%; stretches Rh–Si"}, {"frequency_cm-1": 254, "symmetry": "Ag", "kinetic_energy_and_motion": "Si 68%, Rh 27%; stretches Rh–Si"}, {"frequency_cm-1": 281, "symmetry": "B3g", "kinetic_energy_and_motion": "Si 96%; stretches Rh–Si"}, {"frequency_cm-1": 283, "symmetry": "B1g", "kinetic_energy_and_motion": "Si 79%, Rh 18%; stretches Si–Si and Rh–Si"}, {"frequency_cm-1": 293, "symmetry": "B3g", "kinetic_energy_and_motion": "Si 93%; stretches Rh–Si"}, {"frequency_cm-1": 299, "symmetry": "B2g", "kinetic_energy_and_motion": "Si 89%; stretches Rh–Si"}, {"frequency_cm-1": 303, "symmetry": "B1g", "kinetic_energy_and_motion": "Si 94%; stretches Rh–Si and Si–Si"}, {"frequency_cm-1": 304, "symmetry": "B3g", "kinetic_energy_and_motion": "Si 93%; stretches Si–Si and Rh–Si"}, {"frequency_cm-1": 320, "symmetry": "Ag", "kinetic_energy_and_motion": "Si 96%"}, {"frequency_cm-1": 320, "symmetry": "B1g", "kinetic_energy_and_motion": "Si 86%; stretches Rh–Si and Si–Si"}, {"frequency_cm-1": 325, "symmetry": "B2g", "kinetic_energy_and_motion": "Si 93%; stretches Rh–Si"}, {"frequency_cm-1": 348, "symmetry": "B1g", "kinetic_energy_and_motion": "Si 96%; stretches Rh–Si and Si–Si"}, {"frequency_cm-1": 368, "symmetry": "Ag", "kinetic_energy_and_motion": "Si 99%; stretches Rh–Si"}], "optical_modes_by_where_symmetry_allows_them": {"Raman": "7Ag + 10B1g + 6B2g + 7B3g", "infrared": "6B1u + 8B2u + 9B3u", "neither Raman nor infrared": "4Au"}}, "ground_state": {"method": "r²SCAN", "program": "dft", "energy_above_hull_meV_per_atom": 0, "magnetic_order": "none"}, "notes_on_the_results": {"notes": ["In r²SCAN the crystal has no gap, so any laser would be in resonance.", "A separate calculation of its harmonic spectrum, by frozen waves, found no imaginary mode at its own wavevectors."]}, "run_times": {"this_property": ["r²SCAN DFPT Γ-point phonons with their ground state (20 atoms, 288 k-points): 92 min on 16 vCPUs (Intel Xeon)."]}}